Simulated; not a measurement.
{"formula": "Th2PuSe3", "space_group": "P-3m1", "property": "band gap", "method": {"name": "HSE06, without phonons or spin–orbit coupling", "program": "dft", "known_error": "In our tests HSE06 left no gap in two magnets that are measured to have one of about 1 eV or more."}, "notes": ["The calculation keeps the crystal's symmetry, so it could miss a gap that needs orbitals or charges to order, or atoms to pair.", "The remaining notes are on the crystal's structure and ground state.", "A partly filled 5f shell has several states in r²SCAN, and a calculation can end in one that is up to 0.1 eV per atom above the lowest, with another gap and another ranking of the magnetic orders. In our tests, r²SCAN's volumes for metals with moments on plutonium ran from 6% too small to 10% too large.", "The ground state's moments on plutonium are the spins alone, without the orbital moments that spin–orbit coupling brings. The real moments on plutonium, and their order, may be quite different, and in many such metals they vanish.", "DFT can miss strong correlation in the 5f bands of plutonium, so the real states at the Fermi level may be quite different.", "r²SCAN+rVV10 can give a metal moments that are too large, or that the real one lacks, and can choose the wrong order."], "caution": "The crystal's structure or ground state is in some doubt; see the notes after the results.", "structure": {"cell": {"a": 4.186, "c": 10.188}, "sites": [["Th", "2d", "1/3", "2/3", 0.3336], ["Pu", "1a", 0, 0, 0], ["Se", "1b", 0, 0, 0.5], ["Se", "2d", "1/3", "2/3", 0.8376]], "relaxed_in": "r²SCAN+rVV10", "starting_structure": "a guess, made by putting other elements into another crystal's structure, and relaxing or resizing it with learned potentials"}, "values": {"band_gap_eV": 0.0}, "ground_state": {"method": "r²SCAN+rVV10", "program": "dft", "energy_above_hull_meV_per_atom": 8, "band_gap_eV": 0.0, "band_gap_with_spin_orbit_eV": 0.0, "magnetic_order": "antiferromagnetic"}, "notes_on_the_results": {"notes": ["The remaining notes are on the crystal's structure and ground state.", "A distortion to a lower symmetry strains the crystal by up to 1.0%, which is averaged out in the structure that is given."]}, "run_times": {"this_property": ["HSE06 single point with band energies (12 atoms, 64 k-points, bands at 13 k-points, spin-polarised): 28 min on 16 vCPUs (AMD EPYC).", "HSE06 single point with band energies (12 atoms, 64 k-points, bands at 13 k-points, spin-polarised): 16 min on 32 vCPUs (Intel Xeon).", "PBEsol+U single point, 3 runs (12 atoms, 10 k-points, spin-polarised): 19 s to 2.0 min each on 4 vCPUs (Intel Xeon), summing to 4.1 min.", "PBEsol+U search for the lowest filling of the orbitals (12 atoms, 10 k-points, spin-polarised, light settings): 60 s on 4 vCPUs (Intel Xeon).", "Together these used 16 vCPU-hours."]}}